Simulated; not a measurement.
{"formula": "C17H18ClNO", "space_group": "P-1", "property": "orbital make-up of the electronic states", "method": {"name": "r²SCAN+rVV10, with Löwdin's projections of the states", "program": "our DFT code", "known_error": "In our tests on 61 crystals, our DFT code and VASP agreed within 0.05 eV on a centre and 1 point on a share nine times in ten, but another choice of orbitals often changes a share by 10 to 60% of itself, and typically moves a centre by 0.1 eV, or by 0.3 for an early metal's d and 0.7 for a metal's p."}, "notes": ["Our DFT code projects the states on free atoms' orbitals, made orthogonal by Löwdin's method, and our own script averages over energy, so counts and shares are approximate.", "A shell's centre is the mean energy of the middle 80% of its filled states, over all its element's atoms, and its marks are the means around their 10% and 90% points. Its count includes its share of the bonds, so a formally empty shell has one too.", "Energies are from the valence-band top, and states are counted down to −12 eV. A shell may have gaps between its marks, so its centre is a mean and needn't be a level. Weight in a distant band can pull a mark far out, and the centre too.", "The shares of the highest filled and the lowest empty state are means over any states that are degenerate with them. Those within 0.3 eV can differ, since a flatter band nearby can outweigh that state.", "The rest of the states lies in shells that aren't named, such as most elements' outer s, or in no orbital, as between the atoms.", "The remaining notes are on the crystal's structure and ground state.", "In a crystal of molecules, the gap in r²SCAN+rVV10 was typically 35 to 45% narrower than by G₀W₀ in our tests."], "caution": "Some of these results are doubtful; see the notes after them.", "values": {"filled_shells": {"C 2p": {"electrons_per_atom": 2.8, "centre_eV": -5.0, "lower_mark_eV": -9.1, "upper_mark_eV": -1.5}, "H 1s": {"electrons_per_atom": 0.7, "centre_eV": -5.35, "lower_mark_eV": -9.6, "upper_mark_eV": -3.0}, "O 2p": {"electrons_per_atom": 4.6, "centre_eV": -3.21, "lower_mark_eV": -6.6, "upper_mark_eV": -0.5}, "N 2p": {"electrons_per_atom": 3.3, "centre_eV": -6.26, "lower_mark_eV": -10.8, "upper_mark_eV": -1.2}, "Cl 3p": {"electrons_per_atom": 5.1, "centre_eV": -3.48, "lower_mark_eV": -6.9, "upper_mark_eV": -1.6}}, "shares_within_0.3_eV_of_the_valence_band_top_percent": {"C 2p": 87, "H 1s": 8, "O 2p": 4, "the rest": 1}, "shares_within_0.3_eV_of_the_conduction_band_bottom_percent": {"C 2p": 75, "O 2p": 12, "H 1s": 4, "N 2p": 3, "the rest": 6}, "shares_of_the_highest_filled_state_percent": {"C 2p": 89, "H 1s": 8, "O 2p": 2, "the rest": 1}, "shares_of_the_lowest_empty_state_percent": {"C 2p": 76, "O 2p": 11, "H 1s": 4, "N 2p": 3, "the rest": 6}}, "structure": {"cell": {"a": 8.159, "b": 8.998, "c": 10.036, "alpha": 83.77, "beta": 89.72, "gamma": 75.25}, "sites": [["C", "2i", 0.0176, 0.2508, 0.0333], ["C", "2i", 0.0112, 0.0782, 0.2355], ["C", "2i", 0.0845, 0.1139, 0.1152], ["C", "2i", 0.1344, 0.8189, 0.7262], ["C", "2i", 0.1284, 0.6474, 0.9278], ["C", "2i", 0.1739, 0.2255, 0.4892], ["C", "2i", 0.2045, 0.6833, 0.8086], ["C", "2i", 0.2391, 0.4278, 0.6188], ["C", "2i", 0.2992, 0.2582, 0.5874], ["C", "2i", 0.3094, 0.1488, 0.7166], ["C", "2i", 0.3617, 0.5229, 0.2377], ["C", "2i", 0.377, 0.4702, 0.6894], ["C", "2i", 0.3901, 0.7206, 0.4018], ["C", "2i", 0.4508, 0.598, 0.3193], ["C", "2i", 0.4614, 0.2977, 0.0903], ["C", "2i", 0.4746, 0.2319, 0.5231], ["C", "2i", 0.48, 0.412, 0.1813], ["H", "2i", 0.0467, 0.2452, 0.5302], ["H", "2i", 0.0772, 0.276, 0.9398], ["H", "2i", 0.0681, -0.028, 0.2984], ["H", "2i", 0.1242, 0.4435, 0.6785], ["H", "2i", 0.1918, 0.8426, 0.6312], ["H", "2i", 0.167, 0.2991, 0.3941], ["H", "2i", 0.183, 0.1563, 0.7563], ["H", "2i", 0.2127, 0.1051, 0.4675], ["H", "2i", 0.1852, 0.5413, 0.9906], ["H", "2i", 0.2038, 0.5047, 0.525], ["H", "2i", 0.226, 0.548, 0.224], ["H", "2i", 0.3278, 0.3011, 0.0788], ["H", "2i", 0.3622, 0.029, 0.6969], ["H", "2i", 0.3891, 0.1737, 0.7939], ["H", "2i", 0.4605, 0.2984, 0.4235], ["H", "2i", 0.4725, 0.8201, 0.8696], ["H", "2i", 0.4765, 0.8897, 0.4926], ["H", "2i", 0.512, 0.3203, -0.009], ["O", "2i", 0.2384, 0.7812, 0.416], ["N", "2i", 0.3599, 0.5822, 0.7732], ["Cl", "2i", 0.2643, 0.9836, 0.0659]], "relaxed_in": "r²SCAN+rVV10", "starting_structure": "a measured one from the Crystallography Open Database"}, "ground_state": {"method": "r²SCAN+rVV10", "program": "our DFT code", "energy_above_hull_meV_per_atom": 179, "magnetic_order": "none"}, "notes_on_the_results": {"notes": ["What a shell has below the lowest energy that is counted, as in the 2s bands of N, O and F, is left out, so its count can be short. That limit may run through a band here, so the marks and centres of N 2p may depend on it.", "The remaining notes are on the crystal's structure and ground state.", "Its volume ends 7% smaller and its cell's c ends 7% shorter than in the measured structure from which it began. The calculation leaves out thermal and zero-point expansion."]}, "run_times": {"this_property": ["Our DFT code, r²SCAN+rVV10 single point with density of states (76 atoms, 36 k-points, 294-point k-mesh for the density of states): 5.8 min on 16 vCPUs (Intel Xeon)."]}}